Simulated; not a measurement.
{"formula": "BN", "space_group": "P6_3/mmc", "property": "point defect", "of": {"defect": "interstitial Na"}, "method": {"name": "HSE06 supercell at one k-point, with the atoms relaxed from where r²SCAN+rVV10 left them after a search in PBEsol, and corrected for its size", "program": "VASP 6.6.1, with our DFT code for the band gap and the permittivities, and pydefect 0.10.1 for the correction", "known_error": "This sort of defect wasn't checked systematically, but donors' levels deeper than 0.1 eV were 0.3 eV from measured ones on average, and anion vacancies' 0.5 eV; those tests had no relaxation in the hybrid. This method failed a later check on impurities of many sorts, though it would have passed without the cases in Ge. It missed 11 of 52 measured levels, and we allowed at most a fifth. With each missed one put at a band edge, it was off by 17% of the gap on average, and a guess of mid-gap by 24%. That leaves out 54 more, which it hadn't settled or hadn't been run for. Of the 33 in hosts other than Ge it missed 2, and was off by 9%, against that guess's 24%."}, "notes": ["Charges from +1 to −1 were calculated, in a supercell of 96 atoms whose images lie 9.9 Å apart. There, at one mean-value k-point, away from Γ, VASP relaxed four defect structures with PBEsol, and then, with r²SCAN+rVV10, the best at each charge that the defect held. A relaxation stops, often at its first step in the second functional, once it is predicted to gain under 4 meV more in the first or 8 meV in the second, and that gain is counted. One that runs out of steps may have up to 50 meV left. The size correction (after Kumagai and Oba) uses a static permittivity of 3.2 to 6.3 by axis.", "VASP then relaxed the perfect cell and four of the defect's structures in HSE06, on the same lattice but without dispersion forces. The perfect cell's atoms hardly moved. The valence-band top is the perfect cell's highest level, moved by r²SCAN's step from its k-point to the true top, and the gap of 5.5 eV is HSE06's by our DFT code.", "Only its likeliest places were calculated, so a lower one may have been missed. Only the nearest neighbours are listed, so longer bonds may be left out.", "The remaining notes are on the crystal's structure and ground state.", "The gap in r²SCAN+rVV10 is typically 20 to 30% too narrow, by our tests."], "caution": "Some of these results are doubtful; see the notes after them.", "structure": {"cell": {"a": 2.501, "c": 6.526}, "sites": [["B", "2c", "1/3", "2/3", 0.25], ["N", "2d", "1/3", "2/3", 0.75]], "relaxed_in": "r²SCAN+rVV10", "starting_structure": "a measured one from the Crystallography Open Database"}, "values": {"stable_charges": null, "transition_levels": null}, "ground_state": {"method": "r²SCAN+rVV10", "program": "our DFT code", "energy_above_hull_meV_per_atom": 0, "magnetic_order": "none"}, "notes_on_the_results": {"notes": ["The defect's levels aren't settled, since at a charge of −1 the whole cell rearranged. Started from the same rearrangement, the perfect supercell gains nothing that matters in PBEsol, so the rearrangement is the defect's own, and reaches too far for this cell. The study goes on without counting those runs of the defect, so none of the numbers below is settled. That leaves no calculated state at a charge of −1, though one there may be stable. It may lie far lower, so any formation energy below may be far too high, and any charge beyond those that were calculated is a guess.", "As the Fermi level rises through the gap, the defect's charge goes from +1 to 0. (+1/0) lies 4.98 eV above the valence-band top and 0.54 eV below the conduction-band bottom.", "Counting from the valence-band top, the study from r²SCAN+rVV10's energies, in the same gap, has (+1/0) at 4.78 eV. That study's energy at a charge of 0 isn't plain r²SCAN's, whose self-interaction tends to spread a carrier. The trapped electron's energy is taken from its orbital, as calculated in the same structure without that carrier.", "At a charge of +1, it has 6 N at 2.41 Å and 6 B at 2.46 Å. At a charge of 0, with one unpaired electron, it has 6 N at 2.34 to 2.45 Å and 6 B at 2.42 to 2.53 Å.", "The defect's own relaxation in HSE06 gained 0.01 eV at +1 and 0.01 eV at 0. With self-interaction taken out, the study in r²SCAN traps an electron 0.74 eV from the conduction-band bottom, at a charge of 0. Methods can differ by half an eV or more on such a carrier, even on one structure.", "At a charge of 0 the defect can capture a hole from the valence-band top, which frees 4.98 eV. Its luminescence isn't settled, since its levels aren't, so these numbers are only for information. The atoms then move, by 6.5 amu^½ Å in mass-weighted distance, and give 0.37 eV to phonons, so the emission peaks at 4.62 eV. Of that relaxation, 0.09 eV is the correction for the cell's size, mostly for the ions' polarisation beyond it. The motion and its forces are only those within the cell. By the forces that set off that motion, the phonons' mean energy is 41 meV, and so the Huang–Rhys factor is 9.0. That makes the band 0.29 eV wide at half its height in the cold, and 0.35 eV at 300 K. The two states' parabolas cross 14.5 eV up, which is the classical barrier to capture without light. Any error in HSE06's gap passes into these energies.", "At a charge of −1 at least one starting structure didn't settle, or rearranged the whole cell, and is left out.", "These further numbers aren't settled. A state at a charge of −1 isn't counted, since the whole cell rearranged before the hybrid's own relaxation. If it is counted, then by HSE06's own states, at +1, 0 and −1, (0/−1) lies 0.28 eV below the conduction-band bottom.", "No functional gave this defect settled charges or levels, so there are none to compare.", "Across a series of dopants between the atoms in this crystal, r²SCAN+rVV10, HSE06 and DD-RSH-CAM agree on the trend of the levels that all three give as values. Among 7 dopants, 41 pairs of those levels have the same charges and lie at least 5% of the gap apart in some functional, and all three put 41 of these pairs in the same order. That leaves out any level that one of them doesn't settle, on which they may agree less. On whether a dopant can turn positive, negative, both or neither anywhere in the gap, they agree for 7 of the 7 whose stable charges all three give."]}, "run_times": {"this_property": ["Our DFT code, r²SCAN single point, 2 runs (4 atoms): 3 s (324 k-points) and 7 s (1,350 k-points) on 4 vCPUs.", "Our DFT code, r²SCAN single point with band energies, 4 runs (4 atoms): from 2 s (720 k-points, bands at 4 k-points) to 4 s (324 k-points, bands at 140 k-points) on 4 vCPUs, summing to 12 s.", "Our DFT code, HSE06 single point with band energies (4 atoms, 192 k-points, bands at 6 k-points): 12 s on 16 vCPUs (AMD EPYC).", "Our DFT code, r²SCAN DFPT Γ-point phonons, permittivity and Born charges with their ground state (4 atoms, 324 k-points, further k-points of its own for the field's response): 8 s on 4 vCPUs (Intel Xeon 6975P-C).", "pydefect, finite-size charge corrections, 12 runs: 2 to 4 s each on 4 vCPUs, summing to 31 s.", "Its runs, timed or not, include those on the perfect crystal, and the semilocal search for the defect's structures."]}}